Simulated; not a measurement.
{"formula": "Ti2V3B6", "space_group": "Cmmm", "property": "Bader charges", "method": {"name": "r²SCAN, with Bader's analysis of the density", "program": "our DFT code", "known_error": "In our tests on over 100 crystals, our DFT code's and VASP's mean charges of an element differed by 0.01 e in the median, and by about 0.3 e at most, in perchlorates, where our DFT code's match a calculation with all the electrons."}, "notes": ["Sites are numbered by element in the order of the structure's list, and are given only where an element's atoms differ by 0.05 e or more.", "A Bader charge is not an oxidation state: in a salt it's usually smaller, and in an alloy it also counts how the atoms share the space.", "Our own script averages the atoms' charges, and gives any maximum of the density on a bond between two like atoms of a non-metal or metalloid to those atoms.", "Electrons between the atoms, as in an electride, count as an atom's unless the density has a maximum there."], "structure": {"cell": {"a": 2.993, "b": 21.623, "c": 3.111}, "sites": [["Ti", "4i", 0, 0.3833, 0], ["V", "2a", 0, 0, 0], ["V", "4j", 0, 0.196, 0.5], ["B", "4i", 0, 0.2727, 0], ["B", "4j", 0, 0.082, 0.5], ["B", "4j", 0, 0.4602, 0.5]], "relaxed_in": "r²SCAN", "starting_structure": "a calculated one from the Open Quantum Materials Database"}, "values": {"mean_charges_e": {"Ti": 1.38, "V": 1.08, "B": -1.0}, "charges_of_unlike_sites_e": {"V1": 1.32, "V2": 0.96, "B1": -1.13, "B2": -1.09, "B3": -0.77}, "mean_basin_volumes_Å3": {"Ti": 8.8, "V": 9.3, "B": 9.2}}, "ground_state": {"method": "r²SCAN", "program": "our DFT code", "energy_above_hull_meV_per_atom": 62, "magnetic_order": "none"}, "run_times": {"this_property": ["Our DFT code, r²SCAN single point with Bader charges (11 atoms, 1,040 k-points): 12 s on 16 vCPUs (AMD EPYC)."]}}